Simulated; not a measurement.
{"formula": "NaSmCoWO6", "space_group": "P2_1", "property": "a calculation that gave no result", "of": {"calculation": "the dielectric response"}, "method": {"name": "the dielectric response, for the crystal as relaxed in r²SCAN+U (U = 2.3 eV on Co and 3 eV on W)", "program": "our DFT code"}, "notes": ["Perturbation theory here doesn't take r²SCAN+U with spin. So this calculation moves atoms for the vibrations and the Born charges, and takes the electronic permittivity from HSE06, or failing that from PBEsol. It also repeats the whole in PBEsol, for comparison.", "The remaining notes are on the crystal's structure and ground state.", "Sm is calculated as trivalent, with its 4f electrons held in the core, so their moment and levels are left out. Its PAW file is pslibrary's, regenerated with an added f projector that was set by agreement with VASP.", "Sm's empty 4f level may really lie below the conduction band, and narrow the gap.", "The ground state's band edges weren't searched for again with spin–orbit coupling, so its gap with that may be too wide. VASP's runs for spin–orbit coupling didn't start from the ground state's filling of the orbitals, and with a U they may have ended in others.", "In our tests on oxides, the gap in r²SCAN with a U missed measured ones by 0.5 eV on average, and was about as often too wide as too narrow.", "With spin–orbit coupling a gap in r²SCAN+U is usually too narrow, so it needn't be nearer the real one than the gap without.", "The ground state's values with spin–orbit coupling are our DFT code's without it, plus the changes that VASP finds in r²SCAN+U, since our DFT code can't add it with our PAW files that hold 4f electrons in the core.", "r²SCAN+U can choose the wrong magnetic order, or give one to a crystal that really has none."], "structure": {"cell": {"a": 5.415, "b": 5.543, "c": 7.83, "beta": 90.3}, "sites": [["Na", "2a", 0.246, 0, 0.0007], ["Sm", "2a", 0.2627, 0.0906, 0.5001], ["Co", "2a", 0.2505, 0.5391, 0.7525], ["W", "2a", 0.2418, 0.535, 0.2328], ["O", "2a", 0.0448, 0.219, 0.7793], ["O", "2a", 0.0715, 0.2414, 0.2148], ["O", "2a", 0.1563, 0.508, 0.4936], ["O", "2a", 0.3302, 0.5652, 0.0107], ["O", "2a", 0.4446, 0.8082, 0.3092], ["O", "2a", 0.4725, 0.835, 0.6927]], "relaxed_in": "r²SCAN+U (U = 2.3 eV on Co and 3 eV on W)", "starting_structure": "a calculated one from the Open Quantum Materials Database"}, "ground_state": {"method": "r²SCAN+U", "program": "our DFT code", "energy_above_hull_meV_per_atom": 0, "magnetic_order_without_4f_moments": "antiferromagnetic"}, "notes_on_the_results": {"notes": ["It was stopped before it finished."]}, "run_times": {"this_calculation": ["Our DFT code, r²SCAN+U finite-difference Γ-point phonons with their ground state, unfinished (40 atoms, 32 k-points, spin-polarised): 5.0 h on 16 vCPUs (AMD EPYC)."]}}